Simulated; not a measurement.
{"formula": "Na2AgSbI6", "space_group": "R3", "property": "orbital make-up of the electronic states", "method": {"name": "r²SCAN+rVV10, with Löwdin's projections of the states", "program": "our DFT code", "known_error": "In our tests on 61 crystals, our DFT code and VASP agreed within 0.05 eV on a centre and 1 point on a share nine times in ten, but another choice of orbitals often changes a share by 10 to 60% of itself, and typically moves a centre by 0.1 eV, or by 0.3 for an early metal's d and 0.7 for a metal's p."}, "notes": ["Our DFT code projects the states on free atoms' orbitals, made orthogonal by Löwdin's method, and our own script averages over energy, so counts and shares are approximate.", "A shell's centre is the mean energy of the middle 80% of its filled states, over all its element's atoms, and its marks are the means around their 10% and 90% points. Its count includes its share of the bonds, so a formally empty shell has one too.", "Energies are from the valence-band top, and states are counted down to −12 eV, or −17 for Sb 5s, Sb 5p and I 5p. A shell may have gaps between its marks, so its centre is a mean and needn't be a level. Weight in a distant band can pull a mark far out, and the centre too.", "The shares of the highest filled and the lowest empty state are means over any states that are degenerate with them. Those within 0.3 eV can differ, since a flatter band nearby can outweigh that state.", "The rest of the states lies in shells that aren't named, such as most elements' outer s, or in no orbital, as between the atoms. Most metals' empty p shells aren't projected on, so their neighbours' counts and shares take in part of that weight.", "These states are calculated without spin–orbit coupling, which would split I 5p and Sb 5p.", "The remaining notes are on the crystal's structure and ground state.", "r²SCAN+rVV10 puts Cu's and Ag's filled d levels too high, so such a compound's gap is typically 1 to 2 eV too narrow, and can close.", "With spin–orbit coupling a gap in r²SCAN+rVV10 is usually too narrow, so it needn't be nearer the real one than the gap without."], "values": {"filled_shells": {"Ag 4d": {"electrons_per_atom": 9.9, "centre_eV": -3.05, "lower_mark_eV": -3.8, "upper_mark_eV": -1.5}, "Sb 5s": {"electrons_per_atom": 2.0, "centre_eV": -8.43, "lower_mark_eV": -12.3, "upper_mark_eV": -1.1}, "Sb 5p": {"electrons_per_atom": 2.4, "centre_eV": null, "lower_mark_eV": null, "upper_mark_eV": -2.0}, "I 5p": {"electrons_per_atom": 5.4, "centre_eV": -1.94, "lower_mark_eV": -3.8, "upper_mark_eV": -0.8}}, "shares_within_0.3_eV_of_the_valence_band_top_percent": {"I 5p": 74, "Ag 4d": 14, "Sb 5s": 9, "Sb 5p": 1, "the rest": 2}, "shares_within_0.3_eV_of_the_conduction_band_bottom_percent": {"Sb 5p": 47, "I 5p": 27, "the rest": 26}, "shares_of_the_highest_filled_state_percent": {"I 5p": 75, "Ag 4d": 15, "Sb 5s": 10, "the rest": 1}, "shares_of_the_lowest_empty_state_percent": {"Sb 5p": 45, "I 5p": 25, "the rest": 29}}, "structure": {"cell": {"a": 7.746, "c": 20.9}, "sites": [["Na", "3a", 0, 0, 0], ["Na", "3a", 0, 0, 0.4948], ["Ag", "3a", 0, 0, 0.1892], ["Sb", "3a", 0, 0, 0.6841], ["I", "9b", 0.0281, 0.6863, 0.263], ["I", "9b", 0.0355, 0.3389, 0.7655]], "relaxed_in": "r²SCAN+rVV10", "starting_structure": "a calculated one from the Alexandria database"}, "ground_state": {"method": "r²SCAN+rVV10", "program": "our DFT code", "energy_above_hull_meV_per_atom": 32, "magnetic_order": "none"}, "notes_on_the_results": {"notes": ["Part of Sb 5p lies far down, among the s bands, which pull its lower mark down to −9.9 eV, and can pull its centre too, which comes out at −4.06 eV, so neither is given as a value."]}, "run_times": {"this_property": ["Our DFT code, r²SCAN+rVV10 single point with density of states (10 atoms, 4×4×4 k-mesh, 9×9×9 k-mesh for the density of states): 1.9 min on 16 vCPUs (Intel Xeon)."]}}